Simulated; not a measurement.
{"formula": "Y4MgCu", "space_group": "F-43m", "property": "relaxed structure and formation energy", "method": {"name": "r²SCAN", "program": "dft", "known_error": "On alloys and other crystals with few anions or none in our tests, it missed measured formation enthalpies by 0.05 eV per atom and volumes by 1.5% on average. Its competing phases and elements may have used any of our builds. Put on one zero, their energies agreed within 0.13 meV per atom in nine of ten, but about one magnetic run in fifty ended in another state."}, "notes": ["A learned potential took the relaxation's first steps, and DFT finished it. No distortion of lower symmetry was looked for, except any that an order of spins or orbitals brings, so the crystal may be unstable against one.", "The hull is built from a list of measured and predicted phases of these elements, in the same method. Most of those were relaxed by a learned potential and then loosely by DFT, which in a few left the potential's cell as it was.", "In our tests the cohesive energies of 22 transition metals missed by 0.4 eV per atom on average, and a compound carries its elements' errors in proportion.", "The states at the Fermi level are averaged over about 0.1 eV.", "A label such as Y1 counts that element's sites, in the structure's order.", "The formation energy is relative to hcp Y (ferromagnetic in r²SCAN, unlike the real metal; the moments lower that metal by about 40 meV per Y atom), hcp Mg and fcc Cu.", "Our list of phases has no other structure of this formula, so none was compared."], "caution": "Some of these results are doubtful; see the notes after them.", "values": {"formation_energy_eV_per_atom": -0.111, "energy_above_hull_meV_per_atom": 7, "cohesive_energy_eV_per_atom": 3.79, "band_gap_eV": 0.0, "states_at_fermi_level_per_eV_per_atom": 1.03, "unenhanced_sommerfeld_coefficient_mJ_per_K2_per_mol_of_atoms": 2.43, "density_g_per_cm3": 4.43, "volume_Å3_per_atom": 27.69, "magnetic_order": "ferromagnetic", "kind_of_order_is_decided_in_this_method": true, "net_moment_μB_per_formula_unit": 0.41, "dimensions_of_bonding": 3, "is_polar": false, "nearest_neighbours_Å": {"Y–Cu": 2.85, "Mg–Mg": 3.09, "Y–Mg": 3.36}, "neighbours": {"Y1": "3 Cu at 2.85 Å, 3 Mg at 3.48 Å and 6 Y (3 at 3.56 and 3 at 3.71 Å)", "Y2": "2 Mg at 3.36 Å, 2 Cu at 3.56 Å and 10 Y (2 at 3.56, 4 at 3.63 and 4 at 3.68 Å)", "Y3": "2 Cu at 2.87 Å (155° apart), 2 Mg at 3.58 Å and 10 Y (8 at 3.68 and 2 at 3.71 Å)", "Mg": "3 Mg at 3.09 Å and 9 Y (3 at 3.36, 3 at 3.48 and 3 at 3.58 Å) [icosahedron]", "Cu": "9 Y (3 at 2.85, 3 at 2.87 and 3 at 3.56 Å)"}, "lowest_mixture_of_other_formulas": [{"formula": "YCu", "space_group": "Pnma", "share_of_atoms": 0.333, "formation_energy_eV_per_atom": -0.242, "structure_is_from": "the Materials Project"}, {"formula": "YMg", "space_group": "Pm-3m", "share_of_atoms": 0.333, "formation_energy_eV_per_atom": -0.112, "structure_is_from": "the Materials Project"}, {"formula": "Y", "share_of_atoms": 0.333}], "energy_above_that_mixture_meV_per_atom": 7}, "structure": {"cell": {"a": 13.852}, "sites": [["Y", "16e", 0.099, 0.099, 0.099], ["Y", "24f", 0.3149, 0, 0], ["Y", "24g", 0.5623, 0.25, 0.25], ["Mg", "16e", 0.3289, 0.3289, 0.3289], ["Cu", "16e", 0.8932, 0.8932, 0.8932]], "relaxed_in": "r²SCAN", "before_relaxation": {"source": "a calculated one from the Alexandria database", "space_group": "F-43m", "cell": {"a": 13.828}, "sites": [["Y", "16e", 0.0999, 0.0999, 0.0999], ["Y", "24f", 0.3159, 0, 0], ["Y", "24g", 0.5619, 0.25, 0.25], ["Mg", "16e", 0.3297, 0.3297, 0.3297], ["Cu", "16e", 0.8933, 0.8933, 0.8933]]}}, "notes_on_the_results": {"notes": ["The relaxed crystal is itself among the listed phases, one from Alexandria.", "DFT often gives a metal weak moments that the real one lacks, so this one's may not be real."]}, "run_times": {"relaxation_and_ground_state": ["The learned potential PET-MAD, first guess at the structure, which DFT may not use (24 atoms): 11 s on 4 vCPUs (Intel Xeon).", "r²SCAN single point, 13 runs: from 25 s (24 atoms, 4×4×4 k-mesh, light settings) to 10 min (24 atoms, 4×4×4 k-mesh, spin-polarised, light settings) on 4 vCPUs, summing to 45 min.", "r²SCAN relaxation (24 atoms, 4×4×4 k-mesh, spin-polarised, 4 steps): 4.5 min on 4 vCPUs (Intel Xeon 6975P-C).", "r²SCAN single point with band energies (24 atoms, 5×5×5 k-mesh, bands at 32 k-points, spin-polarised): 7.2 min on 4 vCPUs (Intel Xeon 6975P-C).", "Together these used 3.8 vCPU-hours."]}}